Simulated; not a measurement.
{"formula": "GaAs", "crystal": "GaAs", "space_group": "F-43m", "property": "how much a point defect lowers the lattice thermal conductivity", "of": {"defect": "Si on As's site", "site": "4c (0.25, 0.25, 0.25)", "charge": -1, "unpaired_electrons": 0, "guest's_distance_from_that_site_in_r²SCAN_Å": 0.0, "masses_amu": {"Si": 28.1, "As": 74.9}, "1e20_per_cm3_as_percent_of_the_atoms": 0.23}, "series": ["Defects on As's site in GaAs, at a charge of −1, as scatterers of heat", "Si on As's site in GaAs, at each charge, as a scatterer of heat", "Si on As's site in different crystals, at a charge of −1, as a scatterer of heat"], "method": {"programs": "VASP 6.6.1 for the forces, phono3py 4.13 for three-phonon scattering and the Boltzmann equation, FourPhonon 1.3 for four-phonon scattering, and our own scripts for the sum over the three lowest branches, isotope scattering (by Tamura's formula), relaxations, force constants and T-matrix", "steps": ["The defect's spin and starting structure were taken from a separate search of ours in VASP, among several structures. By that search's energies in r²SCAN, set against HSE06's band edges, this is its stable charge for Fermi levels from 0.03 to 1.36 eV above the valence-band top, in a gap of 1.36 eV.", "It was relaxed in r²SCAN in supercells of 64 and 216 sites, and from r²SCAN's structure in HSE06 and in PBEsol in 64, each at that method's own lattice constants, in a uniform background charge. Since one k-point can distort a defect in the small supercell, r²SCAN relaxed it there with 4 symmetric ones, and the force that one alone then leaves was taken out of the other two methods' relaxations. Its distances and stretching constants are given for the large supercell in r²SCAN, and for the small one in the other two.", "In each of those, force constants were calculated for the guest and its first neighbours, and for any far-moved or spin-bearing atoms and their neighbours, by moves of ±0.02 Å, with symmetry used for equivalent atoms. In r²SCAN's small supercell that was done for the nearest 17 atoms, out to about the second neighbours, and every method takes the outer ones' part from there. HSE06 and PBEsol take the change from the small supercell to the large one from r²SCAN. Further out, to about 11 Å, the change in the force constants comes from the defect's strain and the pure crystal's third-order constants.", "Each phonon's rate of scattering is the T-matrix's, which holds to all orders for one defect in an endless crystal (after Mingo and others, 2010). It's averaged over the defect's orientations, multiplied by the concentration, and added to the phonon's other rates. A rate that is given for a frequency is a weighted mean over the phonons within about 12% of it, each scaled to it as the fourth power (or within about 20% and as the square, for the pure crystal's). So near a sharp resonance it can be far from the rate at that very frequency. Mass and bonds interfere, so their separate parts don't add up to the whole. A resonance here is a frequency at which one scattering channel's phase shift rises through an odd multiple of π/2, where that channel scatters as strongly as it can. It may be sharp or very broad, and is counted only if the shift goes on by at least 0.1π before it falls back. The shifts are found with the crystal's spectrum smoothed over about 0.2% of its highest frequency, so a resonance that needs a sharper feature of that spectrum, such as a flat band's edge, isn't counted. In 200 tests on coarser grids of frequencies and wavevectors, 96% gave the same result within 3%. In the others the lowest resonance moved by up to 60%, or was found on only one grid.", "The pure crystal was relaxed in each method, at 0 K and with no thermal expansion. HSE06's was relaxed in r²SCAN with the hybrid's change in the forces and stress added, as found in a supercell of 64 atoms.", "Its harmonic force constants come from moving each atom by ±0.02 Å, in r²SCAN in a supercell of 216 atoms. HSE06's and PBEsol's are those, plus the method's own difference from r²SCAN in 64 atoms. Each supercell has one k-point, away from Γ, and a cutoff of 420 eV. The host's Ga has its d shell in the PAW core. The dipoles' long-range part has VASP's Born charges in PBEsol, and the electronic permittivity in r²SCAN from our DFT code. It's multiplied by 1.01 in HSE06 and 0.88 in PBEsol, as fitted to their distant force constants.", "Its third- and fourth-order constants were fitted to the forces in small, randomly shaken supercells, in r²SCAN and in PBEsol. HSE06 has no fit of its own. It takes r²SCAN's, with the third order multiplied by 1.03, the ratio of the two methods' cubic forces in one shaken supercell.", "The conductivity is the lattice's alone, with three-phonon, four-phonon and natural isotope scattering, and is a mean over directions unless one is named. Relaxation times were summed over a mesh of 29,791 wavevectors, except in the three lowest branches, which our own script summed over 6,000 distinct ones that crowd towards Γ. There the three- and four-phonon rates are interpolated, with the three-phonon ones near Γ calculated on meshes two and four times as fine. For longer waves than were calculated, both are taken to fall as the square of the frequency. What the full solution of the Boltzmann equation adds to the relaxation times' result was taken from a mesh of 9,261 wavevectors, and the tunnelling between branches was added."], "known_error": "This method missed our pass mark against measurements at 300 K. For 11 impurities that give few free carriers, r²SCAN's added thermal resistivity is typically off by a factor of 1.6, either way, where the mark was 1.5. The worst three are off by 2.5 to 3, and the conductivity itself typically by 22%. Of 21 pairs of their samples that differ clearly, 15 are in the right order. A twelfth impurity gave no result. It's much worse for dopants that give free carriers. For five in Si, 3C-SiC and GaN, the measured added resistivity is typically four times r²SCAN's, and can be far more, probably because the carriers' own scattering is left out. So these values aren't those of a crystal with that many free carriers. The change in the force constants is cut off beyond the nearest atoms, in every method alike. Against r²SCAN's own forces for a frozen sound wave, on ten dopants, that put the bonds' part of the scattering off by about 10% in the middle of the acoustic band, and by a typical factor of 1.5 (2.7 at worst) at the lowest frequencies tested, either way. Against published calculations of 12 defects, r²SCAN's added resistivity is within 40% for nine. For three shallow dopants it's about two to four times smaller than theirs, which we haven't explained."}, "results": {"r²SCAN": {"mean_conductivity_at_300_K_without_free_carriers_W_per_m_K": {"pure": 43.2, "1e17 per cm³": 43.2, "1e18 per cm³": 43.1, "1e19 per cm³": 42.3, "1e20 per cm³": 36.9, "1e21 per cm³": 22.0}, "defects_per_cm3_that_lower_it_by": {"a tenth": 6.2e+19, "half": "over 1e21"}, "with_1e20_defects_per_cm3": {"fall_at_300_K_percent": 14, "added_thermal_resistivity_at_300_K_m_K_per_kW": 3.9, "conductivity_at_300_K_with_part_of_the_scattering_W_per_m_K": {"the change of mass alone": 38.8, "the change of the bonds alone": 40.7}, "other_conductivities_W_per_m_K": {"at 200 K": {"pure": 70.5, "with_defects": 56.2}, "at 400 K": {"pure": 30.7, "with_defects": 27.3}, "at 600 K": {"pure": 19.0, "with_defects": 17.7}, "with boundaries that limit free paths to 20 nm, at 300 K": {"pure": 7.19, "with_defects": 6.57}, "with boundaries that limit free paths to 100 nm, at 300 K": {"pure": 16.6, "with_defects": 14.3}, "with boundaries that limit free paths to 1000 nm, at 300 K": {"pure": 31.2, "with_defects": 26.1}}, "below_which_half_of_the_heat_is_carried_by_relaxation_times_at_300_K": {"frequency_THz": {"pure": 1.8}, "free_path_nm": {"pure": 190}}, "mean_scattering_rates_of_phonons_at_300_K_per_ns": {"0.5 THz": {"by_the_defects": 0.0057, "by_their_mass_alone": 0.0048, "by_their_bonds_alone": 0.00086, "in_the_pure_crystal": 2.2}, "1 THz": {"by_the_defects": 0.1, "by_their_mass_alone": 0.083, "by_their_bonds_alone": 0.02, "in_the_pure_crystal": 4.8}, "1.5 THz": {"by_the_defects": 0.71, "by_their_mass_alone": 0.51, "by_their_bonds_alone": 0.27, "in_the_pure_crystal": 9.0}, "2 THz": {"by_the_defects": 5.9, "by_their_mass_alone": 2.8, "by_their_bonds_alone": 4.0, "in_the_pure_crystal": 30}, "3 THz": {"by_the_defects": 19, "by_their_mass_alone": 12, "by_their_bonds_alone": 3.9, "in_the_pure_crystal": 49}, "4 THz": {"by_the_defects": 5.2, "by_their_mass_alone": 3.9, "by_their_bonds_alone": 0.33, "in_the_pure_crystal": 85}}}, "lowest_resonance": "none up to 4.7 THz, below which over 90% of the pure crystal's heat is carried", "the_guest's_neighbours": [{"to": "4 Ga", "distance_Å": 2.38, "stretching_constant_eV_per_Å2": 7.8}], "As's_neighbours_in_the_pure_crystal": [{"to": "4 Ga", "distance_Å": 2.46, "stretching_constant_eV_per_Å2": 5.9}], "principal_stiffnesses_against_moving_that_atom_alone_eV_per_Å2": {"Si": [13.2, 13.2, 13.2], "As in the pure crystal": [11.4, 11.4, 11.4]}}, "HSE06": {"mean_conductivity_at_300_K_without_free_carriers_W_per_m_K": {"pure": 46.9, "1e17 per cm³": 46.9, "1e18 per cm³": 46.8, "1e19 per cm³": 46.0, "1e20 per cm³": 40.0, "1e21 per cm³": 23.6}, "defects_per_cm3_that_lower_it_by": {"a tenth": 6.1e+19, "half": "over 1e21"}, "with_1e20_defects_per_cm3": {"fall_at_300_K_percent": 15, "added_thermal_resistivity_at_300_K_m_K_per_kW": 3.7, "conductivity_at_300_K_with_part_of_the_scattering_W_per_m_K": {"the change of mass alone": 42.0, "the change of the bonds alone": 44.1}, "other_conductivities_W_per_m_K": {"at 200 K": {"pure": 76.5, "with_defects": 60.8}, "at 400 K": {"pure": 33.4, "with_defects": 29.7}, "at 600 K": {"pure": 20.8, "with_defects": 19.3}, "with boundaries that limit free paths to 20 nm, at 300 K": {"pure": 7.42, "with_defects": 6.77}, "with boundaries that limit free paths to 100 nm, at 300 K": {"pure": 17.3, "with_defects": 14.9}, "with boundaries that limit free paths to 1000 nm, at 300 K": {"pure": 33.3, "with_defects": 27.8}}, "below_which_half_of_the_heat_is_carried_by_relaxation_times_at_300_K": {"frequency_THz": {"pure": 1.8}, "free_path_nm": {"pure": 220}}, "mean_scattering_rates_of_phonons_at_300_K_per_ns": {"0.5 THz": {"by_the_defects": 0.0054, "by_their_mass_alone": 0.0046, "by_their_bonds_alone": 0.00086, "in_the_pure_crystal": 1.9}, "1 THz": {"by_the_defects": 0.096, "by_their_mass_alone": 0.079, "by_their_bonds_alone": 0.019, "in_the_pure_crystal": 4.4}, "1.5 THz": {"by_the_defects": 0.65, "by_their_mass_alone": 0.47, "by_their_bonds_alone": 0.24, "in_the_pure_crystal": 7.9}, "2 THz": {"by_the_defects": 5.5, "by_their_mass_alone": 2.6, "by_their_bonds_alone": 3.9, "in_the_pure_crystal": 27}, "3 THz": {"by_the_defects": 20, "by_their_mass_alone": 12, "by_their_bonds_alone": 4.5, "in_the_pure_crystal": 50}, "4 THz": {"by_the_defects": 5.1, "by_their_mass_alone": 3.9, "by_their_bonds_alone": 0.29, "in_the_pure_crystal": 70}}}, "lowest_resonance": "none up to 4.8 THz, below which over 90% of the pure crystal's heat is carried", "the_guest's_neighbours": [{"to": "4 Ga", "distance_Å": 2.38, "stretching_constant_eV_per_Å2": 8.0}], "As's_neighbours_in_the_pure_crystal": [{"to": "4 Ga", "distance_Å": 2.45, "stretching_constant_eV_per_Å2": 6.1}], "principal_stiffnesses_against_moving_that_atom_alone_eV_per_Å2": {"Si": [13.4, 13.4, 13.4], "As in the pure crystal": [11.9, 11.9, 11.9]}}, "PBEsol": {"mean_conductivity_at_300_K_without_free_carriers_W_per_m_K": {"pure": 36.9, "1e17 per cm³": 36.9, "1e18 per cm³": 36.9, "1e19 per cm³": 36.3, "1e20 per cm³": 32.3, "1e21 per cm³": 19.9}, "defects_per_cm3_that_lower_it_by": {"a tenth": 7.4e+19, "half": "over 1e21"}, "with_1e20_defects_per_cm3": {"fall_at_300_K_percent": 13, "added_thermal_resistivity_at_300_K_m_K_per_kW": 3.9, "conductivity_at_300_K_with_part_of_the_scattering_W_per_m_K": {"the change of mass alone": 33.8, "the change of the bonds alone": 34.7}, "other_conductivities_W_per_m_K": {"at 200 K": {"pure": 61.0, "with_defects": 49.8}, "at 400 K": {"pure": 26.2, "with_defects": 23.7}, "at 600 K": {"pure": 16.1, "with_defects": 15.1}, "with boundaries that limit free paths to 20 nm, at 300 K": {"pure": 6.14, "with_defects": 5.7}, "with boundaries that limit free paths to 100 nm, at 300 K": {"pure": 13.6, "with_defects": 12.0}, "with boundaries that limit free paths to 1000 nm, at 300 K": {"pure": 25.8, "with_defects": 22.2}}, "below_which_half_of_the_heat_is_carried_by_relaxation_times_at_300_K": {"frequency_THz": {"pure": 1.6}, "free_path_nm": {"pure": 250}}, "mean_scattering_rates_of_phonons_at_300_K_per_ns": {"0.5 THz": {"by_the_defects": 0.0076, "by_their_mass_alone": 0.0059, "by_their_bonds_alone": 0.0017, "in_the_pure_crystal": 1.9}, "1 THz": {"by_the_defects": 0.15, "by_their_mass_alone": 0.11, "by_their_bonds_alone": 0.041, "in_the_pure_crystal": 5.0}, "1.5 THz": {"by_the_defects": 1.3, "by_their_mass_alone": 0.75, "by_their_bonds_alone": 0.78, "in_the_pure_crystal": 11}, "2 THz": {"by_the_defects": 12, "by_their_mass_alone": 4.1, "by_their_bonds_alone": 9.3, "in_the_pure_crystal": 44}, "3 THz": {"by_the_defects": 18, "by_their_mass_alone": 15, "by_their_bonds_alone": 8.0, "in_the_pure_crystal": 70}, "4 THz": {"by_the_defects": 5.8, "by_their_mass_alone": 4.1, "by_their_bonds_alone": 0.44, "in_the_pure_crystal": 130}}}, "lowest_resonance": "none up to 4.3 THz, below which over 90% of the pure crystal's heat is carried", "the_guest's_neighbours": [{"to": "4 Ga", "distance_Å": 2.38, "stretching_constant_eV_per_Å2": 7.6}], "As's_neighbours_in_the_pure_crystal": [{"to": "4 Ga", "distance_Å": 2.46, "stretching_constant_eV_per_Å2": 5.9}], "principal_stiffnesses_against_moving_that_atom_alone_eV_per_Å2": {"Si": [12.3, 12.3, 12.3], "As in the pure crystal": [10.9, 10.9, 10.9]}}}, "agreement": "At 300 K, 1e20 of these defects per cm³ lower the mean conductivity by 14% in r²SCAN, 15% in HSE06 and 13% in PBEsol. So the methods agree closely on the added resistivity, whose largest value is 1.06 times the smallest. Beside that of the As that it replaces, the guest's mean stiffness is 15% higher in r²SCAN, 13% higher in HSE06 and 13% higher in PBEsol. In r²SCAN and HSE06 the change of mass alone scatters more than that of the bonds; in PBEsol the changes of mass and of the bonds scatter about equally. None of them has a resonance in the range that was searched.", "structure": {"host": {"cell_in_Å": {"r²SCAN": {"a": 5.672}, "HSE06": {"a": 5.667}, "PBEsol": {"a": 5.683}}, "sites_in_r²SCAN": [["Ga", "4a", 0.0, 0.0, 0.0], ["As", "4c", 0.25, 0.25, 0.25]], "starting_structure": "a measured one from the Crystallography Open Database"}, "the_guest's_place_in_r²SCAN_as_fractions_of_the_cell": [0.25, 0.25, 0.25], "nearby_atoms_in_r²SCAN_in_Å_from_the_guest_with_x_along_a_and_y_in_the_plane_of_a_and_b": [["Si", 0.0, 0.0, 0.0], ["Ga", -1.37, -1.37, -1.38], ["Ga", 1.37, 1.37, -1.37], ["Ga", 1.38, -1.37, 1.37], ["Ga", -1.37, 1.38, 1.37], ["As", -2.83, -2.83, -0.02], ["As", 0.02, -2.83, 2.83], ["As", -2.83, 0.02, 2.83], ["As", 2.83, 2.83, -0.01], ["As", -2.83, -0.01, -2.84], ["As", 0.01, 2.83, -2.83], ["As", 2.84, -0.01, 2.83], ["As", 2.84, -2.83, 0.01], ["As", -0.01, -2.83, -2.84], ["As", 2.83, 0.01, -2.83], ["As", -2.83, 2.84, 0.01], ["As", -0.01, 2.84, 2.83]]}, "notes": {"on all the methods": ["These values are for this defect alone, spread at random, with no clusters or precipitates. The higher concentrations may be far more than the crystal can dissolve.", "A charged defect comes with free carriers or with other defects that balance its charge, and their own scattering is left out, as is any heat that carriers conduct. For a shallow dopant, the free carriers can scatter more than the dopant does.", "The charge's pull on the ions is included only within the supercell. In 16 tests in r²SCAN, carrying it on to 11 Å by Coulomb's law typically raised the added resistivity by about 10% (from −4 to +21%), so it's probably a little low here, unless other charges screen that pull. The rates at the lowest frequencies typically rose by half, and at most nearly threefold, while some others fell. In 56 more tests it moved the lowest resonance by over 10% in about a tenth, and at most by a factor of two.", "Spin–orbit coupling is left out.", "In r²SCAN, the added resistivity at 1e20 per cm³ changes by 0.86% without the finest mesh of wavevectors, by relaxation times, and by 3.8% if the second neighbours' own force constants come from the strain alone.", "The pure crystal's own force constants and scattering rates were calculated once beforehand, in 113 core-hours, which the runs below leave out.", "VASP prints its BRMIX warning once in a charged cell's first, rough run, since that starts from neutral atoms' density. That one is harmless."]}, "run_times": ["r²SCAN relaxation in VASP, 2 runs (64 to 216 atoms): 225 to 614 s each on 32 vCPUs (AMD EPYC).", "r²SCAN relaxation in VASP (64 atoms): 60 s on 16 vCPUs (Intel Xeon).", "r²SCAN force constants in VASP (64 atoms): 733 s on 16 vCPUs (Intel Xeon).", "the change in the force constants, and the supercell's stability, 4 runs: 2 s each on 4 vCPUs (AMD EPYC, Intel Xeon).", "r²SCAN force constants in VASP, 2 runs (216 atoms): 880 to 1,012 s each on 32 vCPUs (Intel Xeon).", "the T-matrix, and the Boltzmann equation in phono3py, 3 runs: 469 to 484 s each on 16 vCPUs (AMD EPYC).", "the scattering's phase shifts, for any resonances, 3 runs: 82 to 87 s each on 16 vCPUs (Intel Xeon).", "HSE06 relaxation in VASP (64 atoms): 355 s on 16 vCPUs (AMD EPYC).", "HSE06 force constants in VASP (64 atoms): 926 s on 16 vCPUs (Intel Xeon).", "PBEsol relaxation in VASP (64 atoms): 60 s on 16 vCPUs (AMD EPYC).", "PBEsol force constants in VASP (64 atoms): 329 s on 16 vCPUs (AMD EPYC)."]}